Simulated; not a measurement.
{"formula": "SrCa2LaTe4", "space_group": "P2/m", "property": "electric field gradients and quadrupole couplings", "method": {"name": "r²SCAN+rVV10", "program": "dft", "known_error": "In our tests on 74 crystals, 83 quadrupole couplings of various elements lay typically 10% from the measured ones, and within 25% four times in five, though small ones can be far off."}, "notes": ["The gradients are for atoms at rest. Vzz is the tensor's principal value of largest size. A coupling is the size of eQVzz/h, for the isotope's tabulated quadrupole moment Q (Stone, IAEA, INDC(NDS)-0833, 2021). A site's number counts its element's sites in the structure's order.", "Spin–orbit coupling is left out, which can move the gradients at and beside Te. In our tests it moved some heavy elements' by next to nothing, and Bi's in Bi₂Se₃ by over half."], "caution": "Some of these results are doubtful; see the notes after them.", "values": {"sites": {"Sr": {"Vzz_1e21_V_per_m2": -0.35, "asymmetry": 0.11, "isotope": "87Sr", "quadrupole_coupling_size_MHz": 2.57, "highest_NQR_line_MHz": 0.428}, "Ca1": {"Vzz_1e21_V_per_m2": 0.13, "asymmetry": 0.06, "isotope": "43Ca", "quadrupole_coupling_size_MHz": 0.124, "highest_NQR_line_MHz": 0.027}, "Ca2": {"Vzz_1e21_V_per_m2": 0.17, "asymmetry": 0.33, "isotope": "43Ca", "quadrupole_coupling_size_MHz": 0.172, "highest_NQR_line_MHz": 0.036}, "La": {"Vzz_1e21_V_per_m2": -0.71, "asymmetry": 0.64, "Vzz_axis": "at 64° to its shortest bond (to Te)", "isotope": "139La", "quadrupole_coupling_size_MHz": 3.51, "highest_NQR_line_MHz": 0.721}, "Te1": {"Vzz_1e21_V_per_m2": -1.14, "asymmetry": 0.03}, "Te2": {"Vzz_1e21_V_per_m2": 1.58, "asymmetry": 0.19}}}, "structure": {"cell": {"a": 7.888, "b": 4.537, "c": 7.909, "beta": 109.31}, "sites": [["Sr", "1a", 0, 0, 0], ["Ca", "1e", 0.5, 0.5, 0], ["Ca", "1g", 0.5, 0, 0.5], ["La", "1f", 0, 0.5, 0.5], ["Te", "2m", 0.2602, 0, 0.7516], ["Te", "2n", 0.2611, 0.5, 0.2565]], "relaxed_in": "r²SCAN+rVV10", "starting_structure": "a calculated one from the Alexandria database"}, "ground_state": {"method": "r²SCAN+rVV10", "program": "dft", "energy_above_hull_meV_per_atom": 37, "magnetic_order": "none"}, "notes_on_the_results": {"notes": ["At La, a coarser mesh of k-points changes the gradient by 8%.", "At Sr, Ca1, Ca2, Te1 and Te2, a coarser mesh of k-points may change the gradient by up to a quarter, or by 0.04 × 10²¹ V/m² where it is small."]}, "run_times": {"this_property": ["r²SCAN+rVV10 single point with electric field gradients, 2 runs (8 atoms): 23 s (686 k-points) and 47 s (1,458 k-points) on 16 vCPUs (AMD EPYC)."]}}